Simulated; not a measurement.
{"formula": "WO2", "space_group": "P2_1/c", "property": "relaxed structure and ground state", "method": {"name": "PBE", "program": "dft", "in_general": "The crystal is relaxed with density functional theory in a plane-wave PAW code, using PBE, a GGA functional, with spin. DFT starts from a learned potential's guess (PET-MAD or PET-OMat) where that lies near the starting structure, and from the starting structure too where the guess goes far. A few collinear magnetic orders are tried wherever a moment survives, and the relaxation keeps the starting symmetry unless such an order lowers it. All this is at 0 K, for perfectly ordered crystals, without zero-point energy, spin–orbit coupling, a Hubbard U or long-range dispersion forces."}, "structure": {"cell": {"a": 5.616, "b": 4.937, "c": 5.709, "beta": 120.8}, "sites": [["W", "4e", 0.2299, 0.0061, 0.2164], ["O", "4e", 0.112, 0.7216, 0.3793], ["O", "4e", 0.3914, 0.2002, 0.5928]], "relaxed_in": "PBE", "starting_structure": "a guess that was made from an entry of the Crystallography Open Database, and that a learned potential may have relaxed", "before_relaxation": {"space_group": "P2_1/c", "cell": {"a": 5.564, "b": 4.899, "c": 5.664, "beta": 120.44}, "sites": [["W", "4e", 0.2309, 0.0088, 0.2162], ["O", "4e", 0.1138, 0.7212, 0.3793], ["O", "4e", 0.3901, 0.1981, 0.5916]]}}, "values": {"volume_Å3_per_atom": 11.33, "density_g_per_cm3": 10.54, "formation_energy_eV_per_atom": -1.906, "band_gap_eV": 0.0, "magnetic_order": "none"}, "notes_on_the_results": {"notes": ["Relaxed WO₂: space group P2_1/c, 12 atoms in the primitive cell, 11.33 Å³ per atom, 10.54 g/cm³", "Neighbours: W has 6 O at 1.98 to 2.09 Å and 1 W at 2.50 Å [WO₆ octahedron, angles 84 to 103°]. O1 has 3 W (1 at 1.98, 1 at 2.01 and 1 at 2.03 Å). O2 has 3 W (1 at 2.02 and 2 at 2.09 Å).", "Formation energy: −1.906 eV per atom, from bcc W (space group Im-3m) and O₂ molecules.", "Magnetism: no moments. No lower state came from starting with parallel or opposed spins.", "Band gap (PBE): none, so it is a metal. Its electrons could fill whole bands, but these overlap the next by at least 0.87 eV. The density of states at the Fermi level, averaged over about 0.1 eV, is 0.15 per eV per atom."]}, "run_times": {"this_calculation": ["The learned potential PET-MAD, first guess at the structure, which DFT may not use (12 atoms): 10 s on 4 vCPUs (Intel Xeon).", "PBE single point, 9 runs (12 atoms): from 3 s (150 k-points, light settings) to 8 s (120 k-points, spin-polarised, light settings) on 4 vCPUs (AMD EPYC), summing to 49 s.", "PBE single point, 3 runs: from 5 s (24 atoms, 75 k-points, spin-polarised, light settings) to 9 s (12 atoms, 672 k-points) on 16 vCPUs, summing to 20 s.", "PBE relaxation (12 atoms, 288 k-points, 7 steps): 15 s on 16 vCPUs (Intel Xeon).", "PBE single point with band energies (12 atoms, 320 k-points, bands at 462 k-points): 13 s on 16 vCPUs (Intel Xeon).", "Together these used 17 vCPU-minutes."]}}